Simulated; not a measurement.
{"step": "TaI5* → TaI4* + I*", "covered_by": "Si*, 18 in the cell, or 11.8 a nm²", "face": "TaSi₂(10-12)", "about": "Part of a network of reactions for the thermal atomic layer deposition of TaSi2 on itself. The slab was cut from the crystal at rev-vdW-DF2's lattice (a = 4.800, c = 6.586 Å), and is 7.6 Å thick, with its lowest 52% of atoms held and Si outermost. In rev-vdW-DF2 it had the lowest surface energy of 24 endings of 6 low-index faces that aren't polar, each in its smallest cell, at chemical potentials midway between those of the film's equilibria with its two neighbouring solids. In rev-vdW-DF2's tests of this slab with Cl, CO and an adatom, a finer k-mesh than the energies' moved an energy of adsorption by up to 0.009 eV (0.6%), a wider cell (where the site was the same) by 0.01 eV (0.7%), and more held layers by 0.06 eV (3.8%), where the percentages are of those energies' mean size.", "method": "Plane-wave PAW DFT in our DFT code. rev-vdW-DF2 made the structures and vibrations, from starts that learned potentials proposed, and r²SCAN+rVV10, optB88-vdW and RPBE are single points on those structures. optB88-vdW is close kin to rev-vdW-DF2, so their agreement shows little. RPBE has no dispersion, so it binds large fragments too weakly, to the slab and to each other. A star marks what is adsorbed. Energies are electronic, with no zero-point energy unless they say so. PET-MAD ran with D3 dispersion. The slab is Ta27Si60, with its lowest 45 atoms held, in a cell of 1.53 nm² by 27.5 Å, with a dipole correction. Its k-mesh is 2×2 shifted for structures and 3×3 shifted for energies, which are extrapolated from a Gaussian smearing of 0.2 eV. Each energy had a search for lower electronic states. rev-vdW-DF2's also tested for a magnet, and the other methods have spin only where it found one. In a bond or a structure the slab's atoms are marked (s) and the layer's (l), and z is from the slab's highest atom under the layer alone. Atoms count as bonded within 1.22 times the sum of their covalent radii plus 0.1 Å, and hollows of different stacking aren't told apart. Wavenumbers are with the slab held still, so by the reduced mass the stretch of a bond to one of its atoms is too low, by up to about half where that atom is much the lighter. The layer is held still too, so the stretch of a heavy atom's bond to one of its light atoms can be several times too low. The layer serves as the surface. Its atoms stay near their places in the lowest arrangement found in which all touch the slab, and none of the slab's moves by over about 1.8 Å. Each energy is taken against that layer alone. Whatever the equation names is added to the whole layer. Whether such a layer would form, or last at a process's temperature, isn't tested here. Each reactant and product is at its lowest found, in a cell of its own with the whole layer.", "the_layer_alone_in_rev-vdW-DF2": {"copies_by_their_bonds": {"Si to 1 Si and 1 Ta": 5, "Si to 3 Si and 1 Ta": 4, "Si to 2 Si and 2 Ta": 4, "Si to 1 Si": 2, "Si to 4 Si and 2 Ta": 1, "Si to 1 Si and 2 Ta": 1, "no bond to the slab": 1}, "contacts_of_bonding_length_between_copies": {"Si–Si": 20}, "it_rebuilds_the_face": "It moves atoms of the slab by up to about 1.6 Å."}, "search": "The learned potential PET-MAD began 18 scans and 40 guesses with the bonds half made, and refined the lowest. DFT tried 3 of its lowest paths, and a lower one may exist. Moves between sites are taken to be faster than the step.", "known_errors": ["Against 15 barriers of small molecules on Ru, Rh, Ir and NiAl, derived from measurements (three are those of functionals that match molecular beams, one of them RPBE), the mean absolute error was 0.41 eV (46% of the mean size) in rev-vdW-DF2, 0.50 (55%) in r²SCAN+rVV10, 0.35 (39%) in optB88-vdW and 0.16 (18%) in RPBE. On average rev-vdW-DF2 put the 7 from the gas 0.56 eV (77%) too low, the 5 splittings on the surface 0.29 eV (31%) too low and the 3 recombinations 0.28 eV (22%) too high. In rev-vdW-DF2, 29 differences between them of over 0.2 eV (0.87 on average) were 58% off, and 86% had the right sign. So rev-vdW-DF2 missed our pass mark (0.2 eV and 25%, with differences under 50% off and 85% right in sign). RPBE met it. Trends between faces are barely tested. No measured case had a halogen, a precursor or a large ligand, or was on Mo or a silicide.", "In all 26 whole reactions that were checked against tabulated enthalpies (of metal halides, carbonyls and RuO₄), all four methods put the way from the gaseous precursor to the film too far uphill, by a mean 1.6 to 1.9 eV a molecule (47% to 57% of the mean size). Their spread doesn't show this error, and how it's shared among the steps is unknown.", "That check is of clean faces. Among spectators only two values were checked, water's binding among O on Ru and CO's barrier to burning among O on Rh (with 0.44 of a layer, against the measured 0.5), and the mean absolute error was 0.18 eV (20% of the mean size) in rev-vdW-DF2, 0.33 (37%) in r²SCAN+rVV10, 0.18 (21%) in optB88-vdW and 0.27 (30%) in RPBE. These are too few for a pass.", "A lower arrangement may exist. A fragment that is no step's reactant has seldom had such a start.", "Of 161 random states and tops on covered faces, a search twice as long from another seed found one lower by over 0.1 eV for 29 (18%), by 1.12 eV at most, and only a higher one for 25. It found one for 1 of the 2 that had none.", "In 14 random cases with no spin in the narrower cells, VASP's r²SCAN+rVV10 gave the saddles' heights over their two ends within 0.008 eV of this program's on average (1.0% of their mean size), and 0.04 eV at worst."], "outcome": "The top is a saddle that was converged on DFT's forces, with a negative curvature along its mode. DFT relaxations from its two sides gave the structures before and after it. Those could stop at 0.05 eV/Å, so either may be a shelf and no true minimum.", "top_above_the_reactants_eV": {"covered": {"rev-vdW-DF2": 0.04, "r²SCAN+rVV10": 0.34, "optB88-vdW": 0.03, "RPBE": -0.07, "range": "0.41 eV, 342% of their mean size (0.31 eV without RPBE)"}, "clean": {"rev-vdW-DF2": 0.16, "r²SCAN+rVV10": 0.17, "optB88-vdW": 0.12, "RPBE": 0.13}}, "top_above_the_free_molecule_eV": {"covered": {"rev-vdW-DF2": -2.11, "r²SCAN+rVV10": -2.11, "optB88-vdW": -2.04, "RPBE": -0.05, "range": "2.06 eV, 131% of their mean size (0.07 eV without RPBE)", "signs": "agree"}, "clean": {"rev-vdW-DF2": -2.68, "r²SCAN+rVV10": -2.73, "optB88-vdW": -2.49, "RPBE": -0.68}}, "rise_of_the_top_from_the_clean_face_eV": {"rev-vdW-DF2": 0.57, "r²SCAN+rVV10": 0.61, "optB88-vdW": 0.45, "RPBE": 0.63, "range": "0.18 eV, 32% of their mean size (0.16 eV without RPBE)", "signs": "agree"}, "rates": {"about": "By transition-state theory, at kT/h over the highest in free energy of the top and the two sides, with no tunnelling, diffusion or count of equivalent paths. Where two fragments meet, a constant is per site, and is to be multiplied by both coverages. The adsorbate's atoms vibrate harmonically on a rigid slab, with imaginary modes and those under 50 cm⁻¹ raised to that, which understates the entropy of what is loosely bound. They leave out the layer's own vibrations and the entropy of its arrangements. The products apart have no energy here, so no rise to them is counted.", "°C": [200, 300, 400], "forward": {"rev-vdW-DF2_zero_point_change_to_the_top_eV": -0.01, "rev-vdW-DF2_prefactor_over_the_top_at_300_°C_per_s": "2.0e+12", "log10_rate_constant_per_s": {"rev-vdW-DF2": [11.9, 12.0, 12.1], "r²SCAN+rVV10": [8.8, 9.4, 9.8], "optB88-vdW": [12.0, 12.1, 12.1], "RPBE": [13.0, 12.9, 12.9], "range": [4.2, 3.5, 3.1], "range_without_RPBE": [3.2, 2.7, 2.3]}}, "from_the_gas": {"about": "Of an ideal gas that is trapped at every collision, and then either leaves or takes this step, on 15 sites a nm².", "collisions_per_site_and_s_at_10_Pa": [2800.0, 2600.0, 2400.0], "log10_chance_per_collision": {"rev-vdW-DF2": [0.0, 0.0, 0.0], "r²SCAN+rVV10": [0.0, 0.0, 0.0], "optB88-vdW": [0.0, 0.0, 0.0], "RPBE": [-5.8, -5.6, -5.4], "range": [5.8, 5.6, 5.4], "range_without_RPBE": [0.0, 0.0, 0.0]}}}, "in_rev-vdW-DF2": {"apart": {"TaI5*": "Ta to 2 Si; I to 1 Si (×3)", "I*": "I to 1 Si"}, "along_the_path": {"before": {"eV_against_the_top_on_the_structures_mesh": 0.0, "parting_Ta1–I5_Å": 3.21, "bonded": "Ta to 3 Si; I to 1 Si (×3)"}, "top": {"eV_against_the_top_on_the_structures_mesh": 0.0, "parting_Ta1–I5_Å": 3.5, "bonded": "Ta to 3 Si; I to 1 Si (×3)"}, "after": {"eV_against_the_top_on_the_structures_mesh": -0.03, "parting_Ta1–I5_Å": 4.36, "bonded": "Ta to 3 Si; I to 1 Si (×3)"}}, "at_the_top": {"bonds_to_the_slab_Å": {"Ta1–Si(l)": [2.58, 2.64, 2.65], "I3–Si(l)": [2.66], "I4–Si(l)": [3.01], "I5–Si(l)": [2.62]}, "own_bonds_Å": {"Ta1–I2": 2.76, "Ta1–I3": 3.05, "Ta1–I4": 2.9, "Ta1–I5": 3.5, "Ta1–I6": 2.72}, "bader_charge_e": -0.42, "bader_charges_e": {"Ta1": 1.39, "I2": -0.38, "I3": -0.32, "I4": -0.36, "I5": -0.34, "I6": -0.41}, "work_function_eV": {"the_layer_alone": 4.92, "with_it": 5.14}, "wavenumbers_cm-1": "21 29 32 35 39 55 59 61 66 75 83 92 101 109 115 137 152 177", "structure_Å": "Ta1 0.00 0.00 2.69; I2 -1.98 1.88 3.15; I3 1.60 2.07 4.26; I4 2.63 -1.22 2.77; I5 -3.06 -1.66 2.36; I6 -0.48 -1.34 5.01; Si(l) -0.36 0.55 0.14; Si(l) 0.19 -1.72 0.78; Si(l) 1.19 2.12 1.63; Si(l) 3.54 -1.11 -0.09; Si(l) -3.64 -2.98 0.17"}}, "notes": ["On the clean face, the saddle's mode hardly changes the reacting Ta–I distance, so it's mainly another motion, such as a turn, a slide or an approach to the slab.", "Where a top lies below the reactants or the products, the barrier is only the rise to the higher of those."], "doubts": ["Some of these results are doubtful; see the notes after them."], "notes_on_the_results": {"doubts": ["In rev-vdW-DF2 3 of 5 starts of TaI5* didn't stay as they were. The lowest of those became TaI4* + I*, 0.31 eV below the given state, which may be short-lived.", "In rev-vdW-DF2 1 of 5 starts of TaI5* on the clean face didn't stay as they were. The lowest of those became TaI4* + I*, 0.22 eV above the given state, which may be short-lived.", "I* on the clean face moves an atom of the slab by 1.39 Å, so it doesn't simply lie on the face as that was cut.", "On a rigid slab the saddle has no imaginary mode, so its lowest one is left out of the rates."]}, "run_times": ["a search for a fragment's layers with the learned potential PET-MAD (120 atoms): 3,167 s on 16 vCPUs (AMD EPYC).", "anneals by molecular dynamics, and relaxations with a learned potential, and not DFT (105 atoms): 94 s on one shared H100.", "relaxations with a learned potential, and not DFT (105 atoms): 2 s on one shared H100.", "rev-vdW-DF2 relaxation of a slab in our DFT code, 5 runs (105 atoms): 73 to 184 s each on 16 vCPUs (AMD EPYC).", "rev-vdW-DF2 single point on a slab in our DFT code, with a search for lower electronic states, 4 runs (105 to 111 atoms): 32 to 478 s each on 16 vCPUs (AMD EPYC).", "a search for a fragment's poses with the learned potential PET-MAD (111 atoms): 1,455 s on 16 vCPUs (Intel Xeon).", "a search for a step's saddles with the learned potential PET-MAD (111 atoms): 1,532 s on 16 vCPUs (Intel Xeon).", "rev-vdW-DF2 search for a saddle and its ends in our DFT code, with the learned potential PET-MAD choosing the steps (111 atoms): 1,919 s on 16 vCPUs (Intel Xeon).", "r²SCAN+rVV10 single point on a slab in our DFT code, with a search for lower electronic states, 2 runs (105 to 111 atoms): 369 to 628 s each on 16 vCPUs (Intel Xeon).", "optB88-vdW single point on a slab in our DFT code, with a search for lower electronic states, 2 runs (105 to 111 atoms): 65 to 74 s each on 16 vCPUs (AMD EPYC).", "RPBE single point on a slab in our DFT code, with a search for lower electronic states, 2 runs (105 to 111 atoms): 79 to 100 s each on 16 vCPUs (AMD EPYC, Intel Xeon).", "rev-vdW-DF2 force constants of an adsorbate by finite differences in our DFT code (111 atoms): 710 s on 16 vCPUs (AMD EPYC)."]}